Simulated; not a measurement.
{"formula": "PbCuAsS3", "space_group": "Pmn2_1", "property": "relaxed structure and ground state", "method": {"name": "HSEsol", "program": "dft", "in_general": "The crystal is relaxed with density functional theory in a plane-wave PAW code, using HSEsol, a hybrid of PBEsol with a quarter of exact exchange at short range, with spin. DFT starts from a learned potential's guess (PET-MAD or PET-OMat) where that lies near the starting structure, and from the starting structure too where the guess goes far. A few collinear magnetic orders are tried wherever a moment survives, and the relaxation keeps the starting symmetry unless such an order lowers it. All this is at 0 K, for perfectly ordered crystals, without zero-point energy, spin–orbit coupling, a Hubbard U or long-range dispersion forces. Here r²SCAN relaxes each crystal first and searches its magnetic orders. HSEsol then relaxes it again on a coarser k-mesh, and its energy is corrected to the usual mesh by the change that r²SCAN shows between the two. In HSE06, where we tested it, that leaves an error of about 2 meV per atom in an insulator, and up to 20 in a metal. Where both functionals give a crystal no moments and a gap of over 0.15 eV, and r²SCAN shows that the coarser mesh displaces its structure, that is corrected in the same way.", "caveats": ["Spin–orbit coupling, which is left out, may narrow this gap. In our tests on 186 insulators with lead, pooled over methods from PBE and r²SCAN to hybrids and G₀W₀, it took 0.3 eV off the gap in the median, and up to 1.4.", "HSEsol keeps HSE06's screening length, which HSE06's authors chose partly by its agreement with 13 solids' measured band gaps, and this crystal may have been among them."]}, "values": {"volume_Å3_per_atom": 22.22, "density_g_per_cm3": 5.5, "formation_energy_eV_per_atom": -0.387, "band_gap_eV": 1.65, "least_direct_gap_eV": 1.65, "magnetic_order": "none"}, "structure": {"cell": {"a": 7.559, "b": 8.02, "c": 8.797}, "sites": [["Pb", "2a", 0, 0.0521, 0], ["Pb", "2a", 0, 0.4202, 0.3069], ["Cu", "4b", 0.24, 0.2261, 0.7312], ["As", "2a", 0, 0.0013, 0.4662], ["As", "2a", 0, 0.5658, 0.8816], ["S", "2a", 0, 0.2494, 0.5828], ["S", "2a", 0, 0.7192, 0.0992], ["S", "4b", 0.2245, 0.0525, 0.3032], ["S", "4b", 0.2276, 0.3955, 0.9431]], "relaxed_in": "HSEsol", "starting_structure": "a measured one from the Crystallography Open Database", "before_relaxation": {"space_group": "Pmn2_1", "cell": {"a": 7.634, "b": 8.076, "c": 8.737}, "sites": [["Pb", "2a", 0, 0.0537, 0], ["Pb", "2a", 0, 0.421, 0.3134], ["Cu", "4b", 0.2411, 0.2257, 0.7348], ["As", "2a", 0, 0.0041, 0.4646], ["As", "2a", 0, 0.5632, 0.8809], ["S", "2a", 0, 0.2515, 0.5863], ["S", "2a", 0, 0.722, 0.0997], ["S", "4b", 0.2247, 0.0587, 0.3013], ["S", "4b", 0.2294, 0.3958, 0.9507]]}}, "measured": ["Measured at an unlisted temperature: a = 7.634 Å, b = 8.076 Å and c = 8.737 Å (Edenharter et al., Zeitschrift für Kristallographie 131, 397, 1970; COD 9008199). The relaxed volume is 1.0% smaller. In the measured cell, the relaxed fractional coordinates put every atom within 0.07 Å of its measured place."], "notes_on_the_results": {"notes": ["Relaxed PbCuAsS₃: space group Pmn2_1, 24 atoms in the primitive cell, 22.22 Å³ per atom, 5.50 g/cm³", "Neighbours: Pb1 has 7 S at 2.81 to 3.29 Å and 2 Cu at 3.29 Å. Pb2 has 6 S (4 at 2.79 to 3.02 and 2 at 3.40 Å) [2 more S at 3.64 Å]. Cu has 4 S at 2.24 to 2.34 Å and 1 Pb at 3.29 Å [CuS₄ tetrahedron, angles 103 to 113°]. As1 and As2 have 3 S at 2.24 to 2.28 Å [AsS₃ trigonal pyramid]. S1 has 1 As at 2.24 Å, 2 Cu at 2.24 Å and 1 Pb at 2.79 Å. S2 has 1 As at 2.28 Å, 2 Cu at 2.32 Å and 2 Pb at 2.81 and 3.02 Å. S3 has 1 As at 2.26 Å, 1 Cu at 2.34 Å (As–S–Cu 95°) and 3 Pb (1 at 2.83, 1 at 3.16 and 1 at 3.40 Å). S4 has 1 As at 2.26 Å, 1 Cu at 2.31 Å (As–S–Cu 101°) and 2 Pb at 2.80 and 3.29 Å. The shortest Cu–Cu distance is 3.63 Å and Pb–As 3.64 Å.", "Formation energy: −0.387 eV per atom, from fcc Pb (space group Fm-3m), fcc Cu (space group Fm-3m), black As (space group Cmce; HSEsol puts this form 19 meV per atom lower than grey As) and orthorhombic S₈ (space group Fddd).", "Magnetism: no moments.", "r²SCAN had relaxed the crystal to 23.15 Å³ per atom.", "Band gap (HSEsol): 1.65 eV, direct, at a point near k = (0, 0.1, 0). Spin–orbit coupling, which is left out, may narrow this gap. In our tests on 186 insulators with lead, pooled over methods from PBE and r²SCAN to hybrids and G₀W₀, it took 0.3 eV off the gap in the median, and up to 1.4. On this structure r²SCAN's gap is 1.11 eV, and direct. Here k is in the reciprocal axes of the conventional cell."]}, "run_times": {"this_calculation": ["The learned potential PET-MAD, first guess at the structure, which DFT may not use (24 atoms): 19 s on 4 vCPUs (AMD EPYC).", "r²SCAN single point, 2 runs (24 atoms, 3×3×3 k-mesh): 17 s and 92 s (spin-polarised) on 4 vCPUs (AMD EPYC).", "r²SCAN single point, 2 runs (24 atoms): 14 s (72 k-points) and 20 s (128 k-points) on 16 vCPUs (AMD EPYC).", "r²SCAN relaxation (24 atoms, 3×3×3 k-mesh, 7 steps): 48 s on 16 vCPUs (AMD EPYC).", "HSEsol relaxation (24 atoms, 3×3×3 k-mesh, 6 steps): 17 min on 16 vCPUs (AMD EPYC).", "r²SCAN single point with band energies (24 atoms, 3×3×3 k-mesh, bands at 42 k-points): 30 s on 16 vCPUs (AMD EPYC).", "r²SCAN single point with band energies, 2 runs (24 atoms, 3×3×3 k-mesh): 31 s (bands at 4 k-points) and 34 s (bands at 7 k-points) on 4 vCPUs (AMD EPYC).", "HSEsol single point with band energies (24 atoms, 36 k-points, bands at 5 k-points): 9.7 min on 32 vCPUs (Intel Xeon).", "Together these used 10 vCPU-hours."]}}